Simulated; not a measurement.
{"material": "GaN with Ca on 16.7% of the cation sites and Ge on 16.7% of the cation sites, stress-free", "series": ["GaN with 8 Ca on cation sites and 8 X on cation sites, in a cell of 48 formula units, stress-free: the element X changes", "GaN with 8 X on cation sites and 8 Ge on cation sites, in a cell of 48 formula units, stress-free: the element X changes", "GaN with n Ca on cation sites and n Ge on cation sites, in a cell of 48 formula units, stress-free: the number n changes"], "method": "Plane-wave PAW DFT in our DFT code, with static nuclei, in a neutral periodic cell of 48 formula units, Ga32Ca8Ge8N48. Structures were searched with the learned potential PET-MAD, which also proposed the steps, and relaxed on r²SCAN+rVV10's forces at the k-point (¼, ¼, ¼). Values in r²SCAN, PBEsol and LDA are each relaxed again in that functional, on its own lattice, and HSE06's are single points on the r²SCAN+rVV10 structures. Energies, gaps and charges are taken on four k-points that include Γ, after a search for lower electronic states, which also tries spin in the main method, and in the others if the gap is narrow. A gap is between the last filled and the first empty level there, a defect's included. The smooth cutoff is centred at 570 eV, or 510 eV in HSE06. The cell's size and c/a are free, and it keeps its hexagonal or cubic shape. The cations are in one fixed quasi-random arrangement. Coordinations are Hoppe's effective ones, with their weighted bond lengths. The layered structure is the wurtzite's own cell, relaxed with each column's mean buckling held at zero, so it needn't be a minimum. Rock salt and zinc blende have a quasi-random arrangement of their own. Two cells' levels are lined up by the mean electrostatic potential at their N atoms. There is no vibrational, surface or interface energy.", "known_errors": ["The checks against measurements give mean differences, for r²SCAN+rVV10 unless another method is named. Our marks were set beforehand. A value's is in brackets, and changes between compositions or stresses have to be within 50% of their size, with 80% going the right way.", "The lattice constant a, against AlScN and GaScN films: 0.8% off on 13 values (mark 1%); the changes are 31% off; 9 of 9 go the right way. This met our marks.", "The ratio c/a, against AlScN, AlBN, GaScN and ZnMgO films: 0.9% off on 20 values (mark 1.5%); the changes are 33% off; 12 of 12 go the right way. This met our marks.", "The HSE06 gap, against AlScN, AlBN, AlYN and ZnMgO films: 12% off on 13 values (mark 10%); the changes are 39% off; 7 of 8 go the right way. This missed our marks.", "The dopant's share past which rock salt is lower than wurtzite, against where it first appears in films: 33% off on 4 values (mark 25%). This missed our marks. It's 49% against 35 to 40% in AlScN, 37% against 58% in ZnMgO, and 19% against 30% in AlCrN.", "Other dopants weren't checked, nor the effects of vacancies or strain.", "VASP's r²SCAN+rVV10 differs by 1% on 7 energies (of 339 meV per formula unit on average).", "In undoped crystals, on 33 energies (of 350 meV per formula unit on average), the differences from the RPA are 3% for r²SCAN+rVV10, 5% for r²SCAN, 9% for PBEsol, 6% for LDA and 4% for HSE06.", "A doped cell's stress-free phases are searched twice, the second time harder. So a lower form may remain.", "Another quasi-random arrangement of the dopants changed 36 energies between phases by 5% on average, and 27 meV per formula unit at most."], "energy_over_the_wurtzite_phase_meV_per_formula_unit": {"layered hexagonal (held flat)": {"r²SCAN+rVV10": 392.3, "r²SCAN": 402.3, "PBEsol": 359.4, "LDA": 366.5, "HSE06": 405.5, "methods_agree_on_the_sign": "yes"}, "zinc blende": {"r²SCAN+rVV10": 31.3, "r²SCAN": 31.5, "PBEsol": 27.2, "LDA": 27.0, "HSE06": 33.9, "methods_agree_on_the_sign": "yes"}}, "lowest_of_these": {"r²SCAN+rVV10": "wurtzite", "r²SCAN": "wurtzite", "PBEsol": "wurtzite", "LDA": "wurtzite", "HSE06": "wurtzite"}, "changes": {"from": "GaN, stress-free", "the layered hexagonal (held flat) phase's energy over the wurtzite phase's, in meV per formula unit": {"r²SCAN+rVV10": -97.9, "r²SCAN": -93.1, "PBEsol": -108.7, "LDA": -120.5, "HSE06": -84.2, "methods_agree_on_the_sign": "yes"}, "the zinc blende phase's energy over the wurtzite phase's, in meV per formula unit": {"r²SCAN+rVV10": 17.6, "r²SCAN": 17.5, "PBEsol": 15.6, "LDA": 16.2, "HSE06": 15.0, "methods_agree_on_the_sign": "yes"}, "the wurtzite phase's gap, in eV": {"r²SCAN+rVV10": -1.07, "r²SCAN": -1.07, "PBEsol": -0.97, "LDA": -1.03, "HSE06": -1.1, "methods_agree_on_the_sign": "yes"}, "the wurtzite phase's last filled and first empty levels, in eV": {"HSE06": [0.42, -0.68]}}, "phases": {"wurtzite": {"search": "PET-MAD relaxed 51 starts, of which 51 kept this phase, and r²SCAN+rVV10 refined 2.", "r²SCAN+rVV10": {"a_A": 3.267, "c_A": 5.264, "c_over_a": 1.611, "mean_u": 0.3797, "least_and_most_buckling_of_a_column_A": [0.29, 0.75], "volume_per_cation_site_A3": 24.33, "by_element": {"Ga": {"coordination": 3.9, "bond_A": 1.95, "bader_charge_e": 1.64}, "Ca": {"coordination": 4.0, "bond_A": 2.261, "bader_charge_e": 1.45}, "Ge": {"coordination": 3.9, "bond_A": 1.88, "bader_charge_e": 2.03}, "N": {"coordination": 3.5, "bond_A": 1.947, "bader_charge_e": -1.68}}}, "r²SCAN": {"a_A": 3.275, "c_A": 5.276}, "PBEsol": {"a_A": 3.272, "c_A": 5.271}, "LDA": {"a_A": 3.24, "c_A": 5.222}, "gap_eV": {"r²SCAN+rVV10": 1.3, "r²SCAN": 1.29, "PBEsol": 0.92, "LDA": 1.1, "HSE06": 2.16}}, "layered hexagonal (held flat)": {"r²SCAN+rVV10": {"a_A": 3.423, "c_A": 4.629, "c_over_a": 1.352, "mean_u": 0.5, "least_and_most_buckling_of_a_column_A": [0.0, 0.0], "volume_per_cation_site_A3": 23.49, "by_element": {"Ga": {"coordination": 3.8, "bond_A": 1.976, "bader_charge_e": 1.67}, "Ca": {"coordination": 4.7, "bond_A": 2.27, "bader_charge_e": 1.43}, "Ge": {"coordination": 4.0, "bond_A": 1.923, "bader_charge_e": 2.03}, "N": {"coordination": 3.6, "bond_A": 1.983, "bader_charge_e": -1.69}}}, "r²SCAN": {"a_A": 3.425, "c_A": 4.668}, "PBEsol": {"a_A": 3.433, "c_A": 4.619}, "LDA": {"a_A": 3.402, "c_A": 4.569}, "gap_eV": {"r²SCAN+rVV10": 1.09, "r²SCAN": 1.07, "PBEsol": 0.68, "LDA": 0.86, "HSE06": 1.91}, "last_filled_and_first_empty_levels'_shifts_from_the_wurtzite_phase_eV": {"HSE06": [0.14, -0.11]}}, "rock salt": {"search": "PET-MAD relaxed 27 starts, of which 0 kept this phase, and r²SCAN+rVV10 refined 2.", "not_found": "In r²SCAN+rVV10 it distorted past our own limit of 0.40 Å rms. It ended 0.50 Å rms from that lattice's sites. That end lies at +545.8 meV per formula unit from the wurtzite phase."}, "zinc blende": {"search": "PET-MAD relaxed 51 starts, of which 51 kept this phase, and r²SCAN+rVV10 refined 2.", "r²SCAN+rVV10": {"a_A": 4.599, "volume_per_cation_site_A3": 24.33, "by_element": {"Ga": {"coordination": 3.9, "bond_A": 1.953, "bader_charge_e": 1.63}, "Ge": {"coordination": 3.9, "bond_A": 1.886, "bader_charge_e": 2.02}, "Ca": {"coordination": 4.0, "bond_A": 2.246, "bader_charge_e": 1.44}, "N": {"coordination": 3.6, "bond_A": 1.951, "bader_charge_e": -1.66}}}, "r²SCAN": {"a_A": 4.61}, "PBEsol": {"a_A": 4.606}, "LDA": {"a_A": 4.562}, "gap_eV": {"r²SCAN+rVV10": 1.35, "r²SCAN": 1.35, "PBEsol": 0.95, "LDA": 1.14, "HSE06": 2.25}, "last_filled_and_first_empty_levels'_shifts_from_the_wurtzite_phase_eV": {"HSE06": [-0.13, -0.04]}}}, "r²SCAN+rVV10_structure_of_the_wurtzite_phase": {"cell_A": [[9.801, 0.0, 0.0], [0.0, 11.317, 0.0], [0.0, 0.0, 10.527]], "fractional_positions": {"Ga": "0.9958 0.9992 0.9982; 0.1725 0.2446 0.0008; 0.0028 0.1574 0.2488; 0.9984 0.9995 0.5014; 0.1639 0.2564 0.5020; 0.9986 0.1690 0.7483; 0.1625 0.4185 0.7433; 0.9885 0.6670 0.2534; 0.1624 0.9160 0.2501; 0.9995 0.4993 0.5065; 0.9960 0.6641 0.7449; 0.1562 0.9099 0.7485; 0.3326 0.1616 0.2532; 0.5012 0.4191 0.2548; 0.5028 0.2538 0.4971; 0.3313 0.5017 0.0134; 0.5003 0.7361 0.9996; 0.5100 0.9187 0.2575; 0.5159 0.7525 0.4998; 0.5103 0.9052 0.7499; 0.8395 0.2538 0.9954; 0.6693 0.1662 0.2550; 0.6699 0.0021 0.5044; 0.8365 0.2458 0.4999; 0.6681 0.1741 0.7423; 0.8384 0.4150 0.7444; 0.6681 0.4962 0.0038; 0.8287 0.9192 0.2607; 0.6717 0.4996 0.5006; 0.8324 0.7545 0.5080; 0.6742 0.6632 0.7454; 0.8377 0.9261 0.7468", "Ca": "0.1628 0.4062 0.2417; 0.3304 0.9907 0.9918; 0.3338 0.9964 0.4914; 0.3337 0.1615 0.7398; 0.5079 0.4223 0.7580; 0.3346 0.6897 0.7528; 0.6581 0.0161 0.9903; 0.8244 0.7569 0.9853", "Ge": "0.9999 0.4976 0.9962; 0.1632 0.7398 0.0039; 0.1494 0.7491 0.4968; 0.5008 0.2620 0.0093; 0.3363 0.6661 0.2525; 0.3253 0.4979 0.5054; 0.8328 0.4160 0.2490; 0.6710 0.6664 0.2578", "N": "0.9947 0.9925 0.1882; 0.1660 0.2186 0.1798; 0.0016 0.1652 0.4351; 0.1650 0.4253 0.4518; 0.0048 0.0064 0.6847; 0.1436 0.2619 0.6833; 0.0056 0.1684 0.9374; 0.1624 0.4172 0.9521; 0.9716 0.5091 0.1759; 0.1662 0.7411 0.1904; 0.9958 0.6620 0.4390; 0.1399 0.8966 0.4296; 0.9980 0.5016 0.6912; 0.1363 0.7547 0.6681; 0.0210 0.6490 0.9350; 0.1395 0.8874 0.9381; 0.3366 0.9908 0.2189; 0.5048 0.2527 0.1938; 0.3316 0.1941 0.4336; 0.4956 0.4298 0.4415; 0.3319 0.9640 0.7096; 0.5191 0.2474 0.6704; 0.3493 0.1895 0.9523; 0.4965 0.4203 0.9780; 0.3496 0.5138 0.1991; 0.5053 0.7416 0.1989; 0.3228 0.6676 0.4370; 0.5279 0.9050 0.4354; 0.3164 0.5024 0.6765; 0.5320 0.7505 0.6734; 0.3233 0.6636 0.9698; 0.5089 0.8834 0.9300; 0.6707 0.0038 0.2054; 0.8361 0.2583 0.1879; 0.6711 0.1701 0.4374; 0.8380 0.4147 0.4287; 0.6693 0.0052 0.6912; 0.8368 0.2515 0.6860; 0.6627 0.2110 0.9304; 0.8424 0.4214 0.9383; 0.6739 0.5023 0.1989; 0.8232 0.7507 0.2078; 0.6736 0.6614 0.4341; 0.8349 0.9176 0.4476; 0.6968 0.5084 0.6759; 0.8367 0.7542 0.6959; 0.6432 0.6425 0.9276; 0.8440 0.9389 0.9221"}}, "run_times": ["one phase's search with PET-MAD, and its r²SCAN+rVV10 relaxations in our DFT code, 6 runs (96 atoms): 125 to 512 s each on 8 vCPUs (AMD EPYC, Intel Xeon).", "one route's r²SCAN+rVV10 relaxations and elastic bands in our DFT code, with starts and steps from PET-MAD (96 atoms): 554 s on 8 vCPUs (Intel Xeon).", "r²SCAN+rVV10 single points in our DFT code, with a search for lower electronic states and Bader charges (96 atoms): 883 s on 8 vCPUs (Intel Xeon).", "the phases, bands and saddle relaxed again in r²SCAN, in our DFT code, with steps from PET-MAD (96 atoms): 628 s on 8 vCPUs (AMD EPYC).", "r²SCAN single points in our DFT code, with a search for lower electronic states (96 atoms): 118 s on 8 vCPUs (AMD EPYC).", "the phases, bands and saddle relaxed again in PBEsol, in our DFT code, with steps from PET-MAD (96 atoms): 789 s on 8 vCPUs (Intel Xeon).", "PBEsol single points in our DFT code, with a search for lower electronic states (96 atoms): 283 s on 8 vCPUs (AMD EPYC).", "the phases, bands and saddle relaxed again in LDA, in our DFT code, with steps from PET-MAD (96 atoms): 1,043 s on 8 vCPUs (Intel Xeon).", "LDA single points in our DFT code, with a search for lower electronic states (96 atoms): 152 s on 8 vCPUs (Intel Xeon).", "HSE06 single points in our DFT code, with a search for lower electronic states (96 atoms): 111 s on one H100."]}